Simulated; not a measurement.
{"formula": "Cs3Sr2SnBr9", "space_group": "P-3m1", "property": "spin–orbit splittings at the band edges", "method": {"name": "r²SCAN with spin–orbit coupling", "program": "dft", "known_error": "In our tests on 11 semiconductors with no atom heavier than tellurium, r²SCAN's split-off energies were typically 5% under the measured ones (in Carrier and Wei, arXiv:cond-mat/0403409), while its gaps are usually too narrow, and its spin splittings have had only one test against measurement (Sakano et al., arXiv:1205.3005)."}, "notes": ["The bands, and so the gap, were made self-consistent with spin–orbit coupling, with no atom moved.", "The crystal has an inversion, which with time reversal keeps every level twofold, so no band's spins are split.", "The remaining notes are on the crystal's structure and ground state.", "The gap of a halide in r²SCAN+rVV10 is typically 25 to 35% too narrow, by our tests.", "With spin–orbit coupling a gap in r²SCAN+rVV10 is usually too narrow, so it needn't be nearer the real one than the gap without."], "caution": "Some of these results are doubtful; see the notes after them.", "structure": {"cell": {"a": 8.314, "c": 10.189}, "sites": [["Cs", "1a", 0, 0, 0], ["Cs", "2d", "1/3", "2/3", 0.338], ["Sr", "2d", "1/3", "2/3", 0.832], ["Sn", "1b", 0, 0, 0.5], ["Br", "3e", 0.5, 0, 0], ["Br", "6i", 0.1654, 0.8346, 0.6641]], "relaxed_in": "r²SCAN+rVV10", "starting_structure": "a calculated one from the Alexandria database"}, "values": {"r²SCAN_gap_without_the_coupling_eV": 3.69, "r²SCAN_gap_with_the_coupling_eV": 3.58, "valence_top_at": "H", "conduction_bottom_at": "A", "valence_spin_splitting_meV": 0, "valence_spin_splitting_coefficient_α_eV_Å": 0, "conduction_spin_splitting_meV": 0, "conduction_spin_splitting_coefficient_α_eV_Å": 0}, "ground_state": {"method": "r²SCAN+rVV10", "program": "dft", "energy_above_hull_meV_per_atom": 45, "magnetic_order": "none"}, "notes_on_the_results": {"notes": ["Without the coupling, the conduction edge at A has three levels within 347 meV. With it, the second pair of levels there lies 389 meV higher than the first, and the third 553 meV higher. The closest fit to one threefold level has a split-off energy of 349 meV. That doesn't count as a value, since levels so far apart may be unrelated, and fit by chance.", "Without the coupling, the valence edge isn't a threefold level that lies clear of the other bands, so it gets no split-off energy."]}, "run_times": {"this_property": ["r²SCAN single point, 2 runs (15 atoms): 17 s (18 k-points) and 27 s (100 k-points) on 4 vCPUs (Intel Xeon).", "r²SCAN single point with band energies, 2 runs (15 atoms, 18 k-points): 9 s (bands at 35 k-points) and 18 s (bands at 25 k-points) on 16 vCPUs (Intel Xeon).", "r²SCAN+SOC single point with band energies (15 atoms, 18 k-points, with a search for the band edges over many further k-points): 22 s on 16 vCPUs (Intel Xeon).", "Together these used 16 vCPU-minutes."]}}